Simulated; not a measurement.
{"formula": "Pd6PtGe", "space_group": "Cmmm", "property": "optical response and colour of a metal", "method": {"name": "r²SCAN", "program": "dft", "known_error": "In our tests on 21 metals, its reflectance near 633 nm missed the measured one by 4 percentage points in the median, but by 19 to 28 in copper, TiN and AuAl₂, and in an earlier test by 38 in VN."}, "notes": ["The spectrum is that of independent particles, without local fields or spin–orbit coupling. The free electrons' damping isn't calculated, but taken as 0.1 eV. The transitions between bands are smeared by 0.1 eV, and their lifetimes, which would smooth peaks and dips, are left out.", "A reflectance is a flat surface's at normal incidence, and the colour is that of its mirror reflection in daylight. They and ε are means over polarisations. The film is free-standing and has that mean ε, and the sunlight is AM1.5G. The sphere is far smaller than the wavelength, and a value for a range is a mean over photon energy.", "The lowest plasmon is taken as the first energy at which ε₁ rises through zero with an ε₂ under 2, or under 5 if that zero is sharp."], "structure": {"cell": {"a": 7.318, "b": 8.217, "c": 3.978}, "sites": [["Pd", "4e", 0.25, 0.25, 0], ["Pd", "4h", 0.288, 0, 0.5], ["Pd", "4j", 0, 0.2224, 0.5], ["Pt", "2a", 0, 0, 0], ["Ge", "2b", 0.5, 0, 0]], "relaxed_in": "r²SCAN", "starting_structure": "a calculated one from the Alexandria database"}, "values": {"unscreened_plasma_energy_of_free_electrons_eV": 3.98, "least_unscreened_plasma_energy_over_polarisations_eV": 3.72, "polarisation_of_plasmon_and_onset": "none, as they are those of the mean ε", "lowest_plasmon_eV": null, "interband_onset_eV": null, "reflectance_percent": {"450 nm": 57, "550 nm": 60, "633 nm": 64, "650 nm": 64}, "permittivity_at_633_nm": {"ε1": -8.6, "ε2": 21}, "interband_ε2": {"0.5 eV": 133, "0.75 eV": 77, "1 eV": 51, "1.25 eV": 35, "1.5 eV": 26, "2 eV": 20, "3 eV": 13, "5 eV": 5.7}, "plasmonic_quality_−ε1/ε2_at_633_nm": 0.41, "colour_CIELAB": {"L*": 82, "a*": 2, "b*": 3, "C*": 4}, "sunlight_absorbed_by_an_opaque_piece_percent": 33, "daylight_through_a_10_nm_film_percent": 23, "width_of_hyperbolic_range_eV": 0.0, "absorption_of_a_small_sphere_in_water_um2_per_um3": {"400 to 700 nm": 16, "700 to 1350 nm": 4.0}, "mean_interband_ε2_from_800_to_2500_nm": 58}, "ground_state": {"method": "r²SCAN", "program": "dft", "energy_above_hull_meV_per_atom": 52, "magnetic_order": "none"}, "notes_on_the_results": {"notes": ["The free electrons' plasma energy is 3.98 eV (4.1 along a, 3.7 along b and 4.1 along c). The mean ε₁ first rises through zero at 7.82 eV, but with an ε₂ of 2.9 that is too damped to count as a plasmon. With such a loss a zero counts only if its width is under a fifth of its energy, and this one's width is 5.08 eV. The mean ε has no plasmon up to 24 eV.", "The mean ε₂ of the transitions between bands is already over 1 at 0.3 eV, the lowest energy that is looked at, so no onset is given.", "At 633 nm, depending on the polarisation, it reflects 62% along a, 62% along b and 66% along c, a contrast of 4 points.", "The absorption of a small sphere of it in water has no strong, clear peak between 0.5 and 5 eV, but rises to 87 μm² per μm³ by 5 eV. The sphere's plasmon needs ε₁ near −3.5 and a small ε₂.", "From 7.76 eV to 7.85 eV, ε₁ is negative for one polarisation and positive for another. But to count as hyperbolic it has to be larger in size than ε₂ in both, and no such range is 0.05 eV wide. Within that stretch it comes nearest at 7.82 eV, where ε is 0.06 + 2.9i along a, −0.06 + 2.8i along b and 0.00 + 3.0i along c."]}, "run_times": {"this_property": ["r²SCAN single point with independent-particle optics (8 atoms, 512 k-points, 144 bands, k·p interpolation between the k-points): 2.2 min on 4 vCPUs (AMD EPYC)."]}}